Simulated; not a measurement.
{"formula": "SrRuO3", "space_group": "I4/mcm", "property": "dilute substitutional solute", "of": {"solute": "Cr"}, "method": {"name": "r²SCAN supercell, relaxed in a fixed cell and corrected for its strain", "program": "dft", "known_error": "In pure non-magnetic metals, plain r²SCAN missed 22 measured heats of solution by 0.13 eV on average and up to 0.5, 32 changes of volume by 0.6 Å³ and up to 3.8, with transition metals' the worst, and 18 bindings with a vacancy by 0.07 eV and up to 0.2, and all three heats at saturation were 0.3 to 0.7 eV too high; no compound was checked; no magnet was checked in this functional."}, "notes": ["Those differ slightly, which adds to the error of any difference between the runs, and can by itself fail a check.", "One atom of Cr took the place of one of Ru or Sr or O in a ferromagnetic supercell of 60 atoms that repeats every 9.6 Å, and the atoms were relaxed in the fixed cell. Each of four unlike sites was calculated.", "An element's sites are numbered in the order in which the structure lists them.", "The remaining notes are on the crystal's structure and ground state.", "A real form can lie above another if it is made at high pressure or temperature. DFT can also misrank two forms, as r²SCAN puts rutile above anatase, and hcp Co above bcc.", "Without a U, r²SCAN can turn an insulating oxide or halide with moments into a metal.", "r²SCAN can give a metal moments that are too large, or that the real one lacks, and can choose the wrong order."], "caution": "The crystal's structure or ground state is in some doubt; see the notes after the results.", "structure": {"cell": {"a": 5.519, "c": 7.965}, "sites": [["Sr", "4b", 0, 0.5, 0.25], ["Ru", "4c", 0, 0, 0], ["O", "4a", 0, 0, 0.25], ["O", "8h", 0.2059, 0.7059, 0]], "relaxed_in": "r²SCAN", "starting_structure": "a calculated one from the Materials Project"}, "values": {"replaces": "Ru", "heat_of_solution_from_its_element_eV": -4.75, "chemical_potential_of_the_replaced_atom_for_that_heat_from_its_element_eV": -1.12, "heat_of_solution_at_saturation_eV": 0.18, "change_of_volume_Å3_per_solute_atom": -3.9, "solute_moment_μB": -2.2}, "ground_state": {"method": "r²SCAN", "program": "dft", "energy_above_hull_meV_per_atom": 6, "magnetic_order": "ferromagnetic"}, "notes_on_the_results": {"notes": ["Its heat of solution on Ru is −4.75 eV, counted from antiferromagnetic bcc Cr (space group Im-3m), so dissolving it gives off heat. That is for the growth of the host that favours the solute most, with a chemical potential, counted from the element at 0 K, of −1.12 eV for Ru, in equilibrium with solid Sr₅Ru₄O₁₅ (structure by analogy). The heat would be −0.66 eV on Sr, 3.68 eV on O1 and 4.15 eV on O2, in the growth that favours each. So those differences needn't be site preferences. The Cr prefers the site of Ru to that of Sr by 4.09 eV where the host is grown poorest in Ru or Sr, and the site of Ru to that of Sr by 3.94 eV where it is poorest in O. At saturation the heat on Ru is 0.18 eV, with chemical potentials, counted from the elements at 0 K, of −3.81 eV for Cr and 0.00 eV for Ru, in equilibrium with solid Sr₂CrRuO₆ from our own calculations. That heat depends on how stable solid Sr₂CrRuO₆ really is, for which only a predicted structure was used. The higher the heat at saturation, the less dissolves. r²SCAN puts the magnetic metal Cr too low in energy beside many of its compounds, so a heat that is counted from it may be some tenths of an eV too high, above all where the solute loses its moment.", "With the Cr on Ru, relaxing moves the nearest atoms: 6 O by 0.01 Å inwards on average. The Cr stays on the site, and as nearest neighbours has 6 O at 1.96 to 1.99 Å. By the cell's stress and the host's bulk modulus, each atom of Cr would shrink the crystal by 3.9 Å³, or 32% of a mean atom's volume. The solute is set against the supercell relaxed without it, which lies 0.08 eV under the undistorted crystal. The Cr has a moment of 2.20 μB, against the host's. It changes the crystal's net moment by −4.09 μB.", "On Sr the Cr would change the volume by −8.3 Å³, has a moment of 2.97 μB against the host's, and has 12 O at 2.01 to 3.14 Å. On O1 it would change the volume by +14.6 Å³, ends 0.94 Å off the site, has a moment of 1.97 μB against the host's, and has 3 O at 1.97 Å and 2 Ru at 2.15 to 2.25 Å.", "With the Cr on O2, a check fails. One Sr lies 6.2 Å away, about as far as the supercell reaches, yet its bond to one O, which is 4.6 Å from the defect, goes from 3.03 to 2.73 Å. So the distortion may be that of the defect and its copies together, and a lone one's may differ. That bears only on a much dearer site's figure.", "No site between the atoms was calculated. Each cell was relaxed again after the Cr had been pushed 0.3 Å off its place, so that no symmetry could hold it. That gained no more than 0.02 eV. A lower form may still have been missed. Zero-point motion and the entropy of vibrations are left out.", "The remaining notes are on the crystal's structure and ground state.", "The crystal lies 6 meV per atom above another structure of this formula, one from the Materials Project in space group Pnma.", "The Ru ions lie on a symmetry axis and, by a rough count from the net moment, may have their d level partly filled, and no run started from a Jahn–Teller distortion that alternates from ion to ion. So r²SCAN could have missed a gap that needs such a distortion, or an order of the orbitals or charges.", "The ground state leaves out spin–orbit coupling, which is strong on Ru, and can change or remove the moments, and with them the order and any gap."]}, "run_times": {"this_property": ["Choice of a supercell: 2 s on 16 vCPUs (AMD EPYC).", "r²SCAN single point, 14 runs (spin-polarised): from 26 s (10 atoms, 1,296 k-points) to 11 min (60 atoms, 216 k-points) on 16 vCPUs, summing to 54 min.", "r²SCAN single point, 3 runs (60 atoms, 216 k-points, spin-polarised): 6.7 to 7.7 min each on 32 vCPUs (AMD EPYC), summing to 22 min.", "r²SCAN relaxation in a fixed cell, 12 runs (60 atoms, 3×3×3 k-mesh, spin-polarised): from 85 s (5 steps) to 5.9 min (15 steps) on 16 vCPUs, summing to 41 min.", "r²SCAN single point (60 atoms, 3×3×3 k-mesh, spin-polarised): 5.1 min on 16 vCPUs (AMD EPYC).", "r²SCAN single point (60 atoms, 3×3×3 k-mesh, spin-polarised): 12 min on 32 vCPUs (AMD EPYC).", "r²SCAN single point, with its SCF unconverged (60 atoms, 3×3×3 k-mesh, spin-polarised): 16 min on 16 vCPUs (AMD EPYC).", "Together these used 49 vCPU-hours.", "Its runs, timed or not, include those on the perfect crystal, but not any shared ones behind its elements' energies and its competing phases."]}}